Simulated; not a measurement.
{"material": "amorphous Sc₀.₉Y₀.₁O₁.₅ on GaN", "family": "amorphous insulators on GaN and silicon carbide", "design": {"channel": "GaN", "host": "Sc", "guest": "Y", "share": 0.1, "nitrogen": 0}, "what": "one periodic stack of amorphous Sc₀.₉Y₀.₁O₁.₅ and GaN(0001), with two interfaces", "formula": "Ga120Sc40Y4H18N120O75", "method": "Quenched from the melt with the learned potential PET-MAD, and partly relaxed in r²SCAN with the channel's inner planes held. The barriers use this stack's line-up, HSE06 edges for the channel, and dielectric-dependent PBE0 edges for the vibrating glass. The channel is two mirrored halves, whose backs are capped with hydrogen and face each other across a gap.", "check_against_measurements": {"summary": "Barriers for holes were compared with 18 photoemission values from three groups, mostly of simple oxides on GaN. A change of insulator within one group's values was 0.63 eV off, against 1.03 eV for predicting no change, but among the metal oxides alone it was hardly better than predicting no change. Barriers for electrons failed the same check (1.6 eV off, no better than no change), and oxynitrides, the interface's own dipole and the other properties are unchecked.", "properties": {"barrier for holes": {"bar": "missed, with an error in a change of 0.63 eV, where 0.5 was allowed and predicting no change gives 1.03", "least_change_taken_as_resolved": "0.65 eV"}}, "failed": {"barrier for electrons": "an error in a change of 1.63 eV, against a bar of 0.50 and 1.60 for predicting no change"}}, "known_limit": "Against 12 measured cases on GaN and SiC, ten of this method's conduction edges were within about 0.8 eV, as often high as low. MgO's was about 3 eV too low, and that of an oxide of Al and Ti 1.5 eV too high. So a change in the barrier for electrons between insulators was no better than predicting none.", "caveats": ["By our own rule, a cell is partly crystallised if its cations' strongest Bragg peak is over half a perfect crystal's. Glassy ones have 0.15 to 0.4 of it, and some lie between.", "The hybrid's gaps of these glasses can miss those of real films by about 2 eV either way. Silica's is 9.9 eV against a measured 8.9 (Afanas'ev and Stesmans, 2000), and MgO's barriers on GaN are 2.3 eV for holes and 0.1 for electrons, against a measured 1.2 and 2.8 (Supardan and colleagues, 2019)."], "quench_ps": 13.8, "partly_crystallised": false, "strongest_bragg_peak_of_the_cations": 0.268, "barriers_ev": {"electrons": 1.241, "holes": 1.564}, "r2scan_gap_at_one_k_point_ev": 2.389, "largest_force_left_ev_angstrom": 0.046, "structure_from_learned_potential": {"lattice_angstrom": [[9.567, 5.524, 0.0], [-9.567, 5.524, 0.0], [0.0, 0.0, 44.566]], "sites_fractional": [["Ga", 0.0019, 0.5, 0.6289], ["Ga", 0.1634, 0.8301, 0.6295], ["Ga", 0.9948, 0.9952, 0.6293], ["Ga", 0.1636, 0.3308, 0.6284], ["Ga", 0.332, 0.6657, 0.6309], ["Ga", 0.3287, 0.1636, 0.6283], ["Ga", 0.4956, 0.4964, 0.6297], ["Ga", 0.6641, 0.8297, 0.6309], ["Ga", 0.4984, 0.9959, 0.6297], ["Ga", 0.6574, 0.3289, 0.6289], ["Ga", 0.8303, 0.6615, 0.6303], ["Ga", 0.828, 0.1715, 0.6299], ["N", 0.1682, 0.6676, 0.615], ["N", 0.3306, 0.9964, 0.6152], ["N", 0.1614, 0.1622, 0.6148], ["N", 0.3309, 0.4993, 0.6155], ["N", 0.4984, 0.8294, 0.6154], ["N", 0.4937, 0.3315, 0.6142], ["N", 0.6644, 0.663, 0.6157], ["N", 0.8285, 0.0002, 0.6163], ["N", 0.6606, 0.1642, 0.6149], ["N", 0.8302, 0.4957, 0.6156], ["N", 0.9962, 0.8292, 0.6154], ["N", 0.9985, 0.3329, 0.6143], ["Ga", 0.1675, 0.667, 0.5714], ["Ga", 0.3332, 0.9993, 0.5715], ["Ga", 0.166, 0.1661, 0.5711], ["Ga", 0.3334, 0.5004, 0.5715], ["Ga", 0.4999, 0.8326, 0.5717], ["Ga", 0.4994, 0.3334, 0.571], ["Ga", 0.6666, 0.6664, 0.5718], ["Ga", 0.8324, 0.0, 0.572], ["Ga", 0.666, 0.1663, 0.5713], ["Ga", 0.8331, 0.4996, 0.5717], ["Ga", 0.9995, 0.8326, 0.5715], ["Ga", 0.9997, 0.3333, 0.5711], ["N", 0.0, 0.5, 0.5569], ["N", 0.1667, 0.8333, 0.5569], ["N", 0.0, 0.0, 0.5569], ["N", 0.1667, 0.3333, 0.5569], ["N", 0.3333, 0.6667, 0.5569], ["N", 0.3333, 0.1667, 0.5569], ["N", 0.5, 0.5, 0.5569], ["N", 0.6667, 0.8333, 0.5569], ["N", 0.5, 0.0, 0.5569], ["N", 0.6667, 0.3333, 0.5569], ["N", 0.8333, 0.6667, 0.5569], ["N", 0.8333, 0.1667, 0.5569], ["Ga", 0.0, 0.5, 0.513], ["Ga", 0.1667, 0.8333, 0.513], ["Ga", 0.0, 0.0, 0.513], ["Ga", 0.1667, 0.3333, 0.513], ["Ga", 0.3333, 0.6667, 0.513], ["Ga", 0.3333, 0.1667, 0.513], ["Ga", 0.5, 0.5, 0.513], ["Ga", 0.6667, 0.8333, 0.513], ["Ga", 0.5, 0.0, 0.513], ["Ga", 0.6667, 0.3333, 0.513], ["Ga", 0.8333, 0.6667, 0.513], ["Ga", 0.8333, 0.1667, 0.513], ["N", 0.1667, 0.6667, 0.4987], ["N", 0.3333, 1.0, 0.4987], ["N", 0.1667, 0.1667, 0.4987], ["N", 0.3333, 0.5, 0.4987], ["N", 0.5, 0.8333, 0.4987], ["N", 0.5, 0.3333, 0.4987], ["N", 0.6667, 0.6667, 0.4987], ["N", 0.8333, 1.0, 0.4987], ["N", 0.6667, 0.1667, 0.4987], ["N", 0.8333, 0.5, 0.4987], ["N", 0.0, 0.8333, 0.4987], ["N", 1.0, 0.3333, 0.4987], ["Ga", 0.1667, 0.6667, 0.4547], ["Ga", 0.3333, 1.0, 0.4547], ["Ga", 0.1667, 0.1667, 0.4547], ["Ga", 0.3333, 0.5, 0.4547], ["Ga", 0.5, 0.8333, 0.4547], ["Ga", 0.5, 0.3333, 0.4547], ["Ga", 0.6667, 0.6667, 0.4547], ["Ga", 0.8333, 1.0, 0.4547], ["Ga", 0.6667, 0.1667, 0.4547], ["Ga", 0.8333, 0.5, 0.4547], ["Ga", 0.0, 0.8333, 0.4547], ["Ga", 1.0, 0.3333, 0.4547], ["N", 0.0, 0.5, 0.4404], ["N", 0.1667, 0.8333, 0.4404], ["N", 0.0, 0.0, 0.4404], ["N", 0.1667, 0.3333, 0.4404], ["N", 0.3333, 0.6667, 0.4404], ["N", 0.3333, 0.1667, 0.4404], ["N", 0.5, 0.5, 0.4404], ["N", 0.6667, 0.8333, 0.4404], ["N", 0.5, 0.0, 0.4404], ["N", 0.6667, 0.3333, 0.4404], ["N", 0.8333, 0.6667, 0.4404], ["N", 0.8333, 0.1667, 0.4404], ["Ga", 0.0, 0.5, 0.3965], ["Ga", 0.1667, 0.8333, 0.3965], ["Ga", 0.0, 0.0, 0.3965], ["Ga", 0.1667, 0.3333, 0.3965], ["Ga", 0.3333, 0.6667, 0.3965], ["Ga", 0.3333, 0.1667, 0.3965], ["Ga", 0.5, 0.5, 0.3965], ["Ga", 0.6667, 0.8333, 0.3965], ["Ga", 0.5, 0.0, 0.3965], ["Ga", 0.6667, 0.3333, 0.3965], ["Ga", 0.8333, 0.6667, 0.3965], ["Ga", 0.8333, 0.1667, 0.3965], ["N", 0.1667, 0.6667, 0.3821], ["N", 0.3333, 1.0, 0.3821], ["N", 0.1667, 0.1667, 0.3821], ["N", 0.3333, 0.5, 0.3821], ["N", 0.5, 0.8333, 0.3821], ["N", 0.5, 0.3333, 0.3821], ["N", 0.6667, 0.6667, 0.3821], ["N", 0.8333, 1.0, 0.3821], ["N", 0.6667, 0.1667, 0.3821], ["N", 0.8333, 0.5, 0.3821], ["N", 0.0, 0.8333, 0.3821], ["N", 1.0, 0.3333, 0.3821], ["H", 0.3333, 1.0, 0.3592], ["H", 0.1667, 0.1667, 0.3592], ["H", 0.3333, 0.5, 0.3592], ["H", 0.5, 0.8333, 0.3592], ["H", 0.6667, 0.6667, 0.3592], ["H", 0.6667, 0.1667, 0.3592], ["H", 0.8333, 0.5, 0.3592], ["H", 0.0, 0.8333, 0.3592], ["H", 1.0, 0.3333, 0.3592], ["Ga", 0.9996, 0.5001, 0.9996], ["Ga", 0.1625, 0.835, 0.0004], ["Ga", 0.9978, 0.9986, 0.9994], ["Ga", 0.1663, 0.3329, 0.0031], ["Ga", 0.3298, 0.6647, 0.0006], ["Ga", 0.3366, 0.165, 0.0017], ["Ga", 0.5011, 0.5028, 0.0002], ["Ga", 0.667, 0.8348, 0.9997], ["Ga", 0.4997, 0.9977, 0.9982], ["Ga", 0.6633, 0.3356, 0.9983], ["Ga", 0.8322, 0.6676, 0.9989], ["Ga", 0.832, 0.1697, 0.9985], ["N", 0.1644, 0.6671, 0.0141], ["N", 0.3343, 0.997, 0.0145], ["N", 0.167, 0.1641, 0.0146], ["N", 0.3343, 0.5013, 0.0151], ["N", 0.498, 0.832, 0.0139], ["N", 0.5005, 0.3363, 0.0144], ["N", 0.668, 0.6696, 0.0144], ["N", 0.8327, 0.0033, 0.0134], ["N", 0.6635, 0.1682, 0.0131], ["N", 0.8318, 0.4999, 0.0131], ["N", 0.9957, 0.8326, 0.0149], ["N", 0.9974, 0.3327, 0.0147], ["Ga", 0.1663, 0.6667, 0.058], ["Ga", 0.3339, 0.9991, 0.0582], ["Ga", 0.1665, 0.1654, 0.0584], ["Ga", 0.3343, 0.5007, 0.0587], ["Ga", 0.4999, 0.8336, 0.0579], ["Ga", 0.5007, 0.3341, 0.0582], ["Ga", 0.6675, 0.6675, 0.058], ["Ga", 0.8335, 0.0008, 0.0576], ["Ga", 0.6661, 0.1669, 0.0573], ["Ga", 0.833, 0.5001, 0.0575], ["Ga", 0.9992, 0.8332, 0.0582], ["Ga", 0.9988, 0.333, 0.0584], ["N", 0.0, 0.5, 0.0726], ["N", 0.1667, 0.8333, 0.0726], ["N", 0.0, 0.0, 0.0726], ["N", 0.1667, 0.3333, 0.0726], ["N", 0.3333, 0.6667, 0.0726], ["N", 0.3333, 0.1667, 0.0726], ["N", 0.5, 0.5, 0.0726], ["N", 0.6667, 0.8333, 0.0726], ["N", 0.5, 0.0, 0.0726], ["N", 0.6667, 0.3333, 0.0726], ["N", 0.8333, 0.6667, 0.0726], ["N", 0.8333, 0.1667, 0.0726], ["Ga", 0.0, 0.5, 0.1166], ["Ga", 0.1667, 0.8333, 0.1166], ["Ga", 0.0, 0.0, 0.1166], ["Ga", 0.1667, 0.3333, 0.1166], ["Ga", 0.3333, 0.6667, 0.1166], ["Ga", 0.3333, 0.1667, 0.1166], ["Ga", 0.5, 0.5, 0.1166], ["Ga", 0.6667, 0.8333, 0.1166], ["Ga", 0.5, 0.0, 0.1166], ["Ga", 0.6667, 0.3333, 0.1166], ["Ga", 0.8333, 0.6667, 0.1166], ["Ga", 0.8333, 0.1667, 0.1166], ["N", 0.1667, 0.6667, 0.1309], ["N", 0.3333, 1.0, 0.1309], ["N", 0.1667, 0.1667, 0.1309], ["N", 0.3333, 0.5, 0.1309], ["N", 0.5, 0.8333, 0.1309], ["N", 0.5, 0.3333, 0.1309], ["N", 0.6667, 0.6667, 0.1309], ["N", 0.8333, 1.0, 0.1309], ["N", 0.6667, 0.1667, 0.1309], ["N", 0.8333, 0.5, 0.1309], ["N", 0.0, 0.8333, 0.1309], ["N", 1.0, 0.3333, 0.1309], ["Ga", 0.1667, 0.6667, 0.1748], ["Ga", 0.3333, 1.0, 0.1748], ["Ga", 0.1667, 0.1667, 0.1748], ["Ga", 0.3333, 0.5, 0.1748], ["Ga", 0.5, 0.8333, 0.1748], ["Ga", 0.5, 0.3333, 0.1748], ["Ga", 0.6667, 0.6667, 0.1748], ["Ga", 0.8333, 1.0, 0.1748], ["Ga", 0.6667, 0.1667, 0.1748], ["Ga", 0.8333, 0.5, 0.1748], ["Ga", 0.0, 0.8333, 0.1748], ["Ga", 1.0, 0.3333, 0.1748], ["N", 0.0, 0.5, 0.1892], ["N", 0.1667, 0.8333, 0.1892], ["N", 0.0, 0.0, 0.1892], ["N", 0.1667, 0.3333, 0.1892], ["N", 0.3333, 0.6667, 0.1892], ["N", 0.3333, 0.1667, 0.1892], ["N", 0.5, 0.5, 0.1892], ["N", 0.6667, 0.8333, 0.1892], ["N", 0.5, 0.0, 0.1892], ["N", 0.6667, 0.3333, 0.1892], ["N", 0.8333, 0.6667, 0.1892], ["N", 0.8333, 0.1667, 0.1892], ["Ga", 0.0, 0.5, 0.2331], ["Ga", 0.1667, 0.8333, 0.2331], ["Ga", 0.0, 0.0, 0.2331], ["Ga", 0.1667, 0.3333, 0.2331], ["Ga", 0.3333, 0.6667, 0.2331], ["Ga", 0.3333, 0.1667, 0.2331], ["Ga", 0.5, 0.5, 0.2331], ["Ga", 0.6667, 0.8333, 0.2331], ["Ga", 0.5, 0.0, 0.2331], ["Ga", 0.6667, 0.3333, 0.2331], ["Ga", 0.8333, 0.6667, 0.2331], ["Ga", 0.8333, 0.1667, 0.2331], ["N", 0.1667, 0.6667, 0.2475], ["N", 0.3333, 1.0, 0.2475], ["N", 0.1667, 0.1667, 0.2475], ["N", 0.3333, 0.5, 0.2475], ["N", 0.5, 0.8333, 0.2475], ["N", 0.5, 0.3333, 0.2475], ["N", 0.6667, 0.6667, 0.2475], ["N", 0.8333, 1.0, 0.2475], ["N", 0.6667, 0.1667, 0.2475], ["N", 0.8333, 0.5, 0.2475], ["N", 0.0, 0.8333, 0.2475], ["N", 1.0, 0.3333, 0.2475], ["H", 0.3333, 1.0, 0.2704], ["H", 0.1667, 0.1667, 0.2704], ["H", 0.3333, 0.5, 0.2704], ["H", 0.5, 0.8333, 0.2704], ["H", 0.6667, 0.6667, 0.2704], ["H", 0.6667, 0.1667, 0.2704], ["H", 0.8333, 0.5, 0.2704], ["H", 0.0, 0.8333, 0.2704], ["H", 1.0, 0.3333, 0.2704], ["O", 0.4956, 0.6454, 0.7216], ["Y", 0.3164, 0.969, 0.7584], ["O", 0.7863, 0.5018, 0.7812], ["Sc", 0.503, 0.7483, 0.8045], ["O", 0.0662, 0.7372, 0.9047], ["O", 0.3674, 0.9819, 0.9044], ["Sc", 0.473, 0.3121, 0.6961], ["Sc", 0.4871, 0.1455, 0.9324], ["O", 0.6367, 0.6794, 0.78], ["Sc", 0.5084, 0.8329, 0.6988], ["Sc", 0.459, 0.5117, 0.7565], ["O", 0.8283, 0.6674, 0.9568], ["Sc", 0.1898, 0.426, 0.8087], ["Sc", 0.6944, 0.1109, 0.7556], ["O", 0.0016, 0.4826, 0.9579], ["O", 0.5016, 0.3859, 0.7849], ["O", 0.3714, 0.8618, 0.7919], ["Sc", 0.9859, 0.8311, 0.932], ["Sc", 0.8159, 0.196, 0.8718], ["Sc", 0.4945, 0.6726, 0.9368], ["O", 0.3359, 0.1565, 0.6695], ["O", 0.3989, 0.7908, 0.8409], ["O", 0.7044, 0.0357, 0.8433], ["Sc", 0.7578, 0.8593, 0.8732], ["O", 0.0636, 0.4901, 0.7916], ["Sc", 0.2766, 0.033, 0.8734], ["O", 0.8517, 0.0513, 0.8953], ["O", 0.0565, 0.5785, 0.8477], ["O", 0.6424, 0.8001, 0.6719], ["Y", 0.1897, 0.1727, 0.9375], ["O", 0.6377, 0.3328, 0.6698], ["Sc", 0.117, 0.4592, 0.8712], ["O", 0.354, 0.1616, 0.9605], ["Sc", 0.9113, 0.6791, 0.7575], ["O", 0.9231, 0.9607, 0.7816], ["O", 0.0024, 0.1777, 0.7297], ["O", 0.2383, 0.0905, 0.7863], ["O", 0.1569, 0.9838, 0.725], ["O", 0.6355, 0.4688, 0.7238], ["O", 0.5528, 0.1419, 0.7817], ["O", 0.159, 0.32, 0.6699], ["O", 0.3292, 0.3427, 0.7268], ["O", 0.5219, 0.5291, 0.959], ["O", 0.8129, 0.1767, 0.9569], ["Sc", 0.6711, 0.5381, 0.9299], ["Sc", 0.2017, 0.7511, 0.8196], ["Sc", 0.6513, 0.5643, 0.8161], ["O", 0.8311, 0.6115, 0.8348], ["Y", 0.2609, 0.7903, 0.9279], ["O", 0.6711, 0.1804, 0.9046], ["Sc", 0.1444, 0.455, 0.9353], ["O", 0.0051, 0.2657, 0.8457], ["Sc", 0.5329, 0.0166, 0.8198], ["O", 0.9708, 0.37, 0.9027], ["O", 0.2976, 0.4898, 0.8497], ["O", 0.1705, 0.3322, 0.9619], ["O", 0.8585, 0.2071, 0.7829], ["O", 0.7666, 0.3192, 0.845], ["O", 0.4599, 0.1245, 0.8433], ["O", 0.0164, 0.5237, 0.6696], ["Sc", 0.8527, 0.0658, 0.8111], ["Sc", 0.9985, 0.8418, 0.6962], ["O", 0.5005, 0.554, 0.9007], ["O", 0.6561, 0.9409, 0.7888], ["Sc", 0.3928, 0.2284, 0.8155], ["O", 0.3319, 0.8419, 0.7201], ["O", 0.4349, 0.2522, 0.8989], ["O", 0.6038, 0.7116, 0.8411], ["O", 0.9895, 0.6485, 0.7213], ["Sc", 0.6107, 0.3049, 0.8707], ["O", 0.146, 0.2904, 0.7779], ["Sc", 0.3728, 0.3792, 0.8769], ["O", 0.3175, 0.6473, 0.9582], ["Sc", 0.2984, 0.4758, 0.6966], ["O", 0.3624, 0.5675, 0.7871], ["O", 0.6666, 0.9536, 0.7286], ["O", 0.8281, 0.6619, 0.6722], ["Sc", 0.063, 0.9421, 0.8099], ["O", 0.5266, 0.4001, 0.8448], ["O", 0.1689, 0.8886, 0.8409], ["Sc", 0.6239, 0.3359, 0.7572], ["O", 0.1841, 0.3118, 0.8997], ["O", 0.9823, 0.9882, 0.6712], ["O", 0.6572, 0.3461, 0.9554], ["O", 0.6541, 0.8395, 0.958], ["O", 0.4861, 0.9721, 0.6709], ["Sc", 0.6879, 0.0049, 0.9314], ["O", 0.5055, 0.9922, 0.9558], ["Sc", 0.0556, 0.1319, 0.8717], ["Sc", 0.1623, 0.6594, 0.6996], ["O", 0.759, 0.4637, 0.8996], ["O", 0.9316, 0.9697, 0.8425], ["O", 0.8411, 0.2046, 0.6706], ["O", 0.8307, 0.775, 0.728], ["O", 0.1149, 0.0217, 0.8995], ["Sc", 0.3393, 0.9995, 0.6915], ["O", 0.3263, 0.657, 0.6736], ["O", 0.1439, 0.8351, 0.9597], ["O", 0.82, 0.7429, 0.8975], ["O", 0.152, 0.4916, 0.7223], ["O", 0.0762, 0.7883, 0.7856], ["Sc", 0.824, 0.3481, 0.9335], ["O", 0.4826, 0.4852, 0.6721], ["O", 0.2617, 0.6074, 0.9012], ["O", 0.2421, 0.1874, 0.8479], ["O", 0.0069, 0.9975, 0.9581], ["O", 0.1589, 0.8324, 0.672], ["O", 0.5769, 0.8278, 0.9011], ["Sc", 0.1633, 0.1624, 0.7475], ["Sc", 0.9781, 0.1611, 0.6865], ["Sc", 0.4385, 0.6827, 0.8712], ["O", 0.4602, 0.1578, 0.7258], ["Sc", 0.8928, 0.468, 0.8161], ["O", 0.7877, 0.3084, 0.7368], ["Sc", 0.0143, 0.3488, 0.7537], ["Sc", 0.6576, 0.6471, 0.6952], ["Y", 0.8264, 0.4349, 0.6951], ["Sc", 0.7478, 0.8605, 0.7557], ["Sc", 0.9124, 0.6357, 0.8766]]}, "structure_after_r2scan": {"lattice_angstrom": [[9.567, 5.524, 0.0], [-9.567, 5.524, 0.0], [0.0, 0.0, 44.566]], "sites_fractional": [["Ga", 0.0023, 0.4994, 0.6297], ["Ga", 0.1645, 0.8298, 0.6297], ["Ga", 0.9959, 0.9937, 0.6289], ["Ga", 0.1635, 0.3295, 0.6278], ["Ga", 0.3329, 0.6654, 0.631], ["Ga", 0.3302, 0.1634, 0.6286], ["Ga", 0.4968, 0.4958, 0.6296], ["Ga", 0.6647, 0.8285, 0.6308], ["Ga", 0.4989, 0.9962, 0.6298], ["Ga", 0.6605, 0.3286, 0.6291], ["Ga", 0.8314, 0.6608, 0.63], ["Ga", 0.8295, 0.1688, 0.6303], ["N", 0.1687, 0.6666, 0.6154], ["N", 0.3312, 0.9961, 0.6153], ["N", 0.1627, 0.1615, 0.6147], ["N", 0.3318, 0.4989, 0.6157], ["N", 0.499, 0.8294, 0.6156], ["N", 0.4958, 0.3311, 0.6145], ["N", 0.6652, 0.6622, 0.6157], ["N", 0.8296, 0.9983, 0.6161], ["N", 0.6625, 0.1634, 0.6152], ["N", 0.8321, 0.4955, 0.6156], ["N", 0.9975, 0.8282, 0.6153], ["N", 0.9986, 0.3326, 0.6146], ["Ga", 0.1674, 0.6668, 0.5716], ["Ga", 0.3332, 0.9993, 0.5715], ["Ga", 0.1662, 0.1659, 0.5711], ["Ga", 0.3335, 0.5005, 0.5716], ["Ga", 0.4999, 0.8327, 0.5718], ["Ga", 0.4997, 0.3334, 0.5711], ["Ga", 0.6667, 0.6663, 0.5718], ["Ga", 0.8324, 0.9999, 0.572], ["Ga", 0.6662, 0.1662, 0.5715], ["Ga", 0.8334, 0.4996, 0.5717], ["Ga", 0.9997, 0.8325, 0.5714], ["Ga", 0.9995, 0.3334, 0.5712], ["N", 0.0, 0.5, 0.5569], ["N", 0.1667, 0.8333, 0.5569], ["N", 0.0, 0.0, 0.5569], ["N", 0.1667, 0.3333, 0.5569], ["N", 0.3333, 0.6667, 0.5569], ["N", 0.3333, 0.1667, 0.5569], ["N", 0.5, 0.5, 0.5569], ["N", 0.6667, 0.8333, 0.5569], ["N", 0.5, 0.0, 0.5569], ["N", 0.6667, 0.3333, 0.5569], ["N", 0.8333, 0.6667, 0.5569], ["N", 0.8333, 0.1667, 0.5569], ["Ga", 0.0, 0.5, 0.513], ["Ga", 0.1667, 0.8333, 0.513], ["Ga", 0.0, 0.0, 0.513], ["Ga", 0.1667, 0.3333, 0.513], ["Ga", 0.3333, 0.6667, 0.513], ["Ga", 0.3333, 0.1667, 0.513], ["Ga", 0.5, 0.5, 0.513], ["Ga", 0.6667, 0.8333, 0.513], ["Ga", 0.5, 0.0, 0.513], ["Ga", 0.6667, 0.3333, 0.513], ["Ga", 0.8333, 0.6667, 0.513], ["Ga", 0.8333, 0.1667, 0.513], ["N", 0.1667, 0.6667, 0.4987], ["N", 0.3333, 1.0, 0.4987], ["N", 0.1667, 0.1667, 0.4987], ["N", 0.3333, 0.5, 0.4987], ["N", 0.5, 0.8333, 0.4987], ["N", 0.5, 0.3333, 0.4987], ["N", 0.6667, 0.6667, 0.4987], ["N", 0.8333, 1.0, 0.4987], ["N", 0.6667, 0.1667, 0.4987], ["N", 0.8333, 0.5, 0.4987], ["N", 0.0, 0.8333, 0.4987], ["N", 1.0, 0.3333, 0.4987], ["Ga", 0.1667, 0.6667, 0.4547], ["Ga", 0.3333, 1.0, 0.4547], ["Ga", 0.1667, 0.1667, 0.4547], ["Ga", 0.3333, 0.5, 0.4547], ["Ga", 0.5, 0.8333, 0.4547], ["Ga", 0.5, 0.3333, 0.4547], ["Ga", 0.6667, 0.6667, 0.4547], ["Ga", 0.8333, 1.0, 0.4547], ["Ga", 0.6667, 0.1667, 0.4547], ["Ga", 0.8333, 0.5, 0.4547], ["Ga", 0.0, 0.8333, 0.4547], ["Ga", 1.0, 0.3333, 0.4547], ["N", 0.0, 0.5, 0.4404], ["N", 0.1667, 0.8333, 0.4404], ["N", 0.0, 0.0, 0.4404], ["N", 0.1667, 0.3333, 0.4404], ["N", 0.3333, 0.6667, 0.4404], ["N", 0.3333, 0.1667, 0.4404], ["N", 0.5, 0.5, 0.4404], ["N", 0.6667, 0.8333, 0.4404], ["N", 0.5, 0.0, 0.4404], ["N", 0.6667, 0.3333, 0.4404], ["N", 0.8333, 0.6667, 0.4404], ["N", 0.8333, 0.1667, 0.4404], ["Ga", 0.0, 0.5, 0.3965], ["Ga", 0.1667, 0.8333, 0.3965], ["Ga", 0.0, 0.0, 0.3965], ["Ga", 0.1667, 0.3333, 0.3965], ["Ga", 0.3333, 0.6667, 0.3965], ["Ga", 0.3333, 0.1667, 0.3965], ["Ga", 0.5, 0.5, 0.3965], ["Ga", 0.6667, 0.8333, 0.3965], ["Ga", 0.5, 0.0, 0.3965], ["Ga", 0.6667, 0.3333, 0.3965], ["Ga", 0.8333, 0.6667, 0.3965], ["Ga", 0.8333, 0.1667, 0.3965], ["N", 0.1667, 0.6667, 0.3821], ["N", 0.3333, 1.0, 0.3821], ["N", 0.1667, 0.1667, 0.3821], ["N", 0.3333, 0.5, 0.3821], ["N", 0.5, 0.8333, 0.3821], ["N", 0.5, 0.3333, 0.3821], ["N", 0.6667, 0.6667, 0.3821], ["N", 0.8333, 1.0, 0.3821], ["N", 0.6667, 0.1667, 0.3821], ["N", 0.8333, 0.5, 0.3821], ["N", 0.0, 0.8333, 0.3821], ["N", 1.0, 0.3333, 0.3821], ["H", 0.3333, 1.0, 0.3592], ["H", 0.1667, 0.1667, 0.3592], ["H", 0.3333, 0.5, 0.3592], ["H", 0.5, 0.8333, 0.3592], ["H", 0.6667, 0.6667, 0.3592], ["H", 0.6667, 0.1667, 0.3592], ["H", 0.8333, 0.5, 0.3592], ["H", 0.0, 0.8333, 0.3592], ["H", 1.0, 0.3333, 0.3592], ["Ga", 0.0027, 0.5024, 0.9999], ["Ga", 0.1659, 0.8372, 0.0007], ["Ga", 0.0013, 0.0014, 0.9994], ["Ga", 0.1688, 0.3352, 0.0034], ["Ga", 0.3334, 0.6675, 0.0012], ["Ga", 0.3403, 0.1675, 0.0014], ["Ga", 0.5036, 0.5056, 0.0006], ["Ga", 0.6704, 0.8381, 0.9997], ["Ga", 0.5032, 0.0003, 0.998], ["Ga", 0.6668, 0.3382, 0.9984], ["Ga", 0.835, 0.67, 0.9989], ["Ga", 0.8352, 0.1727, 0.9984], ["N", 0.1673, 0.6692, 0.0144], ["N", 0.3379, 0.9997, 0.0145], ["N", 0.1706, 0.1665, 0.0145], ["N", 0.3368, 0.5033, 0.0154], ["N", 0.5015, 0.8352, 0.0141], ["N", 0.5038, 0.3389, 0.0144], ["N", 0.6711, 0.6724, 0.0145], ["N", 0.8363, 0.0064, 0.0134], ["N", 0.6665, 0.1706, 0.013], ["N", 0.8348, 0.5024, 0.0132], ["N", 0.9986, 0.8348, 0.0148], ["N", 0.0001, 0.335, 0.0149], ["Ga", 0.1665, 0.6669, 0.0582], ["Ga", 0.3345, 0.9996, 0.0581], ["Ga", 0.1669, 0.1658, 0.0584], ["Ga", 0.3345, 0.5009, 0.0588], ["Ga", 0.5004, 0.8342, 0.0579], ["Ga", 0.5011, 0.3344, 0.0582], ["Ga", 0.6679, 0.6679, 0.0581], ["Ga", 0.8339, 0.0012, 0.0576], ["Ga", 0.6663, 0.1672, 0.0573], ["Ga", 0.8333, 0.5004, 0.0576], ["Ga", 0.9993, 0.8332, 0.0582], ["Ga", 0.9989, 0.3332, 0.0584], ["N", 0.0, 0.5, 0.0726], ["N", 0.1667, 0.8333, 0.0726], ["N", 0.0, 0.0, 0.0726], ["N", 0.1667, 0.3333, 0.0726], ["N", 0.3333, 0.6667, 0.0726], ["N", 0.3333, 0.1667, 0.0726], ["N", 0.5, 0.5, 0.0726], ["N", 0.6667, 0.8333, 0.0726], ["N", 0.5, 0.0, 0.0726], ["N", 0.6667, 0.3333, 0.0726], ["N", 0.8333, 0.6667, 0.0726], ["N", 0.8333, 0.1667, 0.0726], ["Ga", 0.0, 0.5, 0.1166], ["Ga", 0.1667, 0.8333, 0.1166], ["Ga", 0.0, 0.0, 0.1166], ["Ga", 0.1667, 0.3333, 0.1166], ["Ga", 0.3333, 0.6667, 0.1166], ["Ga", 0.3333, 0.1667, 0.1166], ["Ga", 0.5, 0.5, 0.1166], ["Ga", 0.6667, 0.8333, 0.1166], ["Ga", 0.5, 0.0, 0.1166], ["Ga", 0.6667, 0.3333, 0.1166], ["Ga", 0.8333, 0.6667, 0.1166], ["Ga", 0.8333, 0.1667, 0.1166], ["N", 0.1667, 0.6667, 0.1309], ["N", 0.3333, 1.0, 0.1309], ["N", 0.1667, 0.1667, 0.1309], ["N", 0.3333, 0.5, 0.1309], ["N", 0.5, 0.8333, 0.1309], ["N", 0.5, 0.3333, 0.1309], ["N", 0.6667, 0.6667, 0.1309], ["N", 0.8333, 1.0, 0.1309], ["N", 0.6667, 0.1667, 0.1309], ["N", 0.8333, 0.5, 0.1309], ["N", 0.0, 0.8333, 0.1309], ["N", 1.0, 0.3333, 0.1309], ["Ga", 0.1667, 0.6667, 0.1748], ["Ga", 0.3333, 1.0, 0.1748], ["Ga", 0.1667, 0.1667, 0.1748], ["Ga", 0.3333, 0.5, 0.1748], ["Ga", 0.5, 0.8333, 0.1748], ["Ga", 0.5, 0.3333, 0.1748], ["Ga", 0.6667, 0.6667, 0.1748], ["Ga", 0.8333, 1.0, 0.1748], ["Ga", 0.6667, 0.1667, 0.1748], ["Ga", 0.8333, 0.5, 0.1748], ["Ga", 0.0, 0.8333, 0.1748], ["Ga", 1.0, 0.3333, 0.1748], ["N", 0.0, 0.5, 0.1892], ["N", 0.1667, 0.8333, 0.1892], ["N", 0.0, 0.0, 0.1892], ["N", 0.1667, 0.3333, 0.1892], ["N", 0.3333, 0.6667, 0.1892], ["N", 0.3333, 0.1667, 0.1892], ["N", 0.5, 0.5, 0.1892], ["N", 0.6667, 0.8333, 0.1892], ["N", 0.5, 0.0, 0.1892], ["N", 0.6667, 0.3333, 0.1892], ["N", 0.8333, 0.6667, 0.1892], ["N", 0.8333, 0.1667, 0.1892], ["Ga", 0.0, 0.5, 0.2331], ["Ga", 0.1667, 0.8333, 0.2331], ["Ga", 0.0, 0.0, 0.2331], ["Ga", 0.1667, 0.3333, 0.2331], ["Ga", 0.3333, 0.6667, 0.2331], ["Ga", 0.3333, 0.1667, 0.2331], ["Ga", 0.5, 0.5, 0.2331], ["Ga", 0.6667, 0.8333, 0.2331], ["Ga", 0.5, 0.0, 0.2331], ["Ga", 0.6667, 0.3333, 0.2331], ["Ga", 0.8333, 0.6667, 0.2331], ["Ga", 0.8333, 0.1667, 0.2331], ["N", 0.1667, 0.6667, 0.2475], ["N", 0.3333, 1.0, 0.2475], ["N", 0.1667, 0.1667, 0.2475], ["N", 0.3333, 0.5, 0.2475], ["N", 0.5, 0.8333, 0.2475], ["N", 0.5, 0.3333, 0.2475], ["N", 0.6667, 0.6667, 0.2475], ["N", 0.8333, 1.0, 0.2475], ["N", 0.6667, 0.1667, 0.2475], ["N", 0.8333, 0.5, 0.2475], ["N", 0.0, 0.8333, 0.2475], ["N", 1.0, 0.3333, 0.2475], ["H", 0.3333, 1.0, 0.2704], ["H", 0.1667, 0.1667, 0.2704], ["H", 0.3333, 0.5, 0.2704], ["H", 0.5, 0.8333, 0.2704], ["H", 0.6667, 0.6667, 0.2704], ["H", 0.6667, 0.1667, 0.2704], ["H", 0.8333, 0.5, 0.2704], ["H", 0.0, 0.8333, 0.2704], ["H", 1.0, 0.3333, 0.2704], ["O", 0.516, 0.6595, 0.7254], ["Y", 0.3128, 0.9595, 0.7591], ["O", 0.7862, 0.522, 0.7823], ["Sc", 0.494, 0.7494, 0.8065], ["O", 0.0794, 0.7433, 0.9054], ["O", 0.3791, 0.9933, 0.9045], ["Sc", 0.482, 0.3133, 0.6961], ["Sc", 0.4984, 0.1553, 0.9323], ["O", 0.596, 0.6583, 0.7827], ["Sc", 0.5099, 0.8356, 0.6979], ["Sc", 0.4149, 0.5001, 0.7611], ["O", 0.8334, 0.6721, 0.9569], ["Sc", 0.1768, 0.4182, 0.8105], ["Sc", 0.7082, 0.1102, 0.756], ["O", 0.0084, 0.4887, 0.9584], ["O", 0.4919, 0.3803, 0.7829], ["O", 0.3854, 0.8785, 0.7945], ["Sc", 0.996, 0.837, 0.9328], ["Sc", 0.8332, 0.2102, 0.8695], ["Sc", 0.5032, 0.6806, 0.937], ["O", 0.3397, 0.1577, 0.6697], ["O", 0.4121, 0.8064, 0.8439], ["O", 0.7213, 0.0491, 0.8411], ["Sc", 0.7743, 0.8696, 0.8741], ["O", 0.0342, 0.452, 0.7907], ["Sc", 0.2906, 0.0484, 0.874], ["O", 0.8654, 0.0657, 0.8946], ["O", 0.0762, 0.587, 0.846], ["O", 0.6412, 0.7961, 0.6717], ["Y", 0.1974, 0.1815, 0.9376], ["O", 0.6457, 0.3319, 0.6699], ["Sc", 0.1378, 0.4749, 0.8725], ["O", 0.3616, 0.1687, 0.9603], ["Sc", 0.9188, 0.7052, 0.7593], ["O", 0.8872, 0.8752, 0.7839], ["O", 0.0334, 0.1838, 0.7293], ["O", 0.2344, 0.0835, 0.7875], ["O", 0.1552, 0.9757, 0.7259], ["O", 0.6524, 0.4622, 0.7218], ["O", 0.5783, 0.1563, 0.7821], ["O", 0.1601, 0.318, 0.6693], ["O", 0.3437, 0.3532, 0.7246], ["O", 0.5249, 0.5337, 0.9595], ["O", 0.8203, 0.1843, 0.9568], ["Sc", 0.6732, 0.5363, 0.9311], ["Sc", 0.2221, 0.7672, 0.8234], ["Sc", 0.6655, 0.5821, 0.8167], ["O", 0.8522, 0.6384, 0.8356], ["Y", 0.2755, 0.8028, 0.9286], ["O", 0.6849, 0.1906, 0.9038], ["Sc", 0.1549, 0.4658, 0.9363], ["O", 0.0299, 0.2883, 0.8477], ["Sc", 0.5481, 0.0331, 0.8198], ["O", 0.9855, 0.3866, 0.9029], ["O", 0.3162, 0.5049, 0.8499], ["O", 0.1747, 0.3376, 0.9624], ["O", 0.8827, 0.1658, 0.7788], ["O", 0.7818, 0.3366, 0.8441], ["O", 0.4699, 0.1368, 0.843], ["O", 0.017, 0.5229, 0.6706], ["Sc", 0.8357, 0.0181, 0.8081], ["Sc", 0.997, 0.8358, 0.6963], ["O", 0.5194, 0.5651, 0.9014], ["O", 0.6476, 0.9284, 0.787], ["Sc", 0.3936, 0.2344, 0.8152], ["O", 0.3338, 0.8407, 0.7205], ["O", 0.4501, 0.2641, 0.8988], ["O", 0.6228, 0.7309, 0.842], ["O", 0.9946, 0.6587, 0.7228], ["Sc", 0.6229, 0.3159, 0.87], ["O", 0.2, 0.3215, 0.7763], ["Sc", 0.3874, 0.3922, 0.8767], ["O", 0.3257, 0.6544, 0.959], ["Sc", 0.2998, 0.472, 0.6947], ["O", 0.3323, 0.5868, 0.7897], ["O", 0.6656, 0.9548, 0.7275], ["O", 0.83, 0.6604, 0.672], ["Sc", 0.0604, 0.9253, 0.8111], ["O", 0.5415, 0.4137, 0.844], ["O", 0.177, 0.8978, 0.8433], ["Sc", 0.6312, 0.3463, 0.7588], ["O", 0.1992, 0.326, 0.9002], ["O", 0.9872, 0.9849, 0.6707], ["O", 0.6649, 0.3528, 0.9554], ["O", 0.6609, 0.8481, 0.9583], ["O", 0.4832, 0.9725, 0.6709], ["Sc", 0.7002, 0.0152, 0.9305], ["O", 0.511, 0.9981, 0.9556], ["Sc", 0.0693, 0.1449, 0.8715], ["Sc", 0.164, 0.659, 0.7007], ["O", 0.7681, 0.4728, 0.8998], ["O", 0.9463, 0.9804, 0.8422], ["O", 0.8448, 0.1929, 0.671], ["O", 0.822, 0.7713, 0.7265], ["O", 0.1268, 0.0335, 0.8997], ["Sc", 0.3358, 0.9989, 0.6924], ["O", 0.329, 0.6568, 0.6738], ["O", 0.1536, 0.8416, 0.9601], ["O", 0.8403, 0.7585, 0.8976], ["O", 0.1646, 0.4949, 0.7229], ["O", 0.0911, 0.7806, 0.7877], ["Sc", 0.8346, 0.3565, 0.9328], ["O", 0.4848, 0.4851, 0.6721], ["O", 0.2839, 0.6213, 0.9028], ["O", 0.2571, 0.2049, 0.849], ["O", 0.0152, 0.0033, 0.9582], ["O", 0.1599, 0.8311, 0.6722], ["O", 0.5947, 0.8391, 0.9015], ["Sc", 0.1949, 0.1737, 0.7458], ["Sc", 0.9842, 0.1545, 0.6868], ["Sc", 0.4565, 0.6952, 0.8721], ["O", 0.4465, 0.1555, 0.7274], ["Sc", 0.9059, 0.4913, 0.8158], ["O", 0.8089, 0.3119, 0.7389], ["Sc", 0.0195, 0.3436, 0.7523], ["Sc", 0.6598, 0.6445, 0.6951], ["Y", 0.8292, 0.4408, 0.6973], ["Sc", 0.6998, 0.8183, 0.7523], ["Sc", 0.9233, 0.6467, 0.8777]]}, "definitions": "The barrier for holes is the channel's valence edge less the insulator's, and that for electrons is the insulator's conduction edge less the channel's. By our own rule, the glass's valence edge passes over one filled level for every 20 anions, which in oxides usually puts it 0.2 to 0.7 eV under the highest, and with nitrogen can put it further. Its conduction edge passes over up to as many empty levels that are spread over fewer than ten atoms.", "run_times": ["r²SCAN and HSE06 on the channel's crystal (4 atoms): 11 s on 16 vCPUs (Intel Xeon).", "melt, quench and vibrations of the glass with PET-MAD, 6 runs (105 atoms): 2,386 to 2,603 s each on 4 vCPUs (AMD EPYC).", "r²SCAN relaxation of the glass in the DFT code, 6 runs (105 atoms): 114 to 541 s each on 16 vCPUs (AMD EPYC, Intel Xeon).", "levels of the glass in the DFT code, once with HSE06 and twice with dielectric-dependent PBE0, 6 runs (105 atoms): 215 to 831 s each on 16 vCPUs (AMD EPYC, Intel Xeon).", "melt and quench of the insulator on the channel with PET-MAD, 10 runs (287 atoms): 735 to 1,824 s each on 16 vCPUs (AMD EPYC, Intel Xeon).", "r²SCAN relaxation of the stack in the DFT code, 10 runs (377 atoms): 282 to 968 s each on 16 vCPUs (AMD EPYC, Intel Xeon)."]}